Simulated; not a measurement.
{"formula": "K4La3PuTe8", "space_group": "R-3m", "property": "Bader charges", "method": {"name": "r²SCAN+rVV10, with Bader's analysis of the density", "program": "our DFT code", "known_error": "In our tests on over 100 crystals, our DFT code's and VASP's mean charges of an element differed by 0.01 e in the median, and by about 0.3 e at most, in perchlorates, where our DFT code's match a calculation with all the electrons."}, "notes": ["A Bader charge is not an oxidation state: in a salt it's usually smaller, and in an alloy it also counts how the atoms share the space.", "Our own script averages the atoms' charges, and gives any maximum of the density on a bond between two like atoms of a non-metal or metalloid to those atoms.", "The values leave out spin–orbit coupling.", "The remaining notes are on the crystal's structure and ground state.", "A partly filled 5f shell has several states in r²SCAN, and a calculation can end in one that is up to 0.1 eV per atom above the lowest, with another gap and another ranking of the magnetic orders.", "With moments on an open 5f shell, the gap in r²SCAN+rVV10 was typically one to two thirds of HSE06's in our tests, both without spin–orbit coupling, which may narrow them.", "r²SCAN+rVV10 can choose the wrong magnetic order, or give one to a crystal that really has none."], "caution": "The crystal's structure or ground state is in some doubt; see the notes after the results.", "structure": {"cell": {"a": 9.323, "c": 24.19}, "sites": [["K", "3a", 0, 0, 0], ["K", "9e", 0.5, 0, 0], ["La", "9d", 0.5, 0, 0.5], ["Pu", "3b", 0, 0, 0.5], ["Te", "6c", 0, 0, 0.2406], ["Te", "18h", 0.164, 0.836, 0.5727]], "relaxed_in": "r²SCAN+rVV10", "starting_structure": "a calculated one from the Alexandria database"}, "values": {"mean_charges_e": {"K": 0.8, "La": 1.76, "Pu": 1.64, "Te": -1.26}, "mean_basin_volumes_Å3": {"K": 22.6, "La": 23.8, "Pu": 23.9, "Te": 52.7}}, "ground_state": {"method": "r²SCAN+rVV10", "program": "our DFT code", "energy_above_hull_meV_per_atom": 1, "magnetic_order": "ferromagnetic", "kind_of_order_is_decided_in_this_method": false}, "notes_on_the_results": {"notes": ["The remaining notes are on the crystal's structure and ground state.", "The ground state's moments on plutonium are the spins alone, without the orbital moments that spin–orbit coupling brings. The real moments on plutonium, and their order, may be quite different, or they may vanish."]}, "run_times": {"this_property": ["Our DFT code, r²SCAN+rVV10 single point with Bader charges (16 atoms, 72 k-points, spin-polarised): 3.4 min on 16 vCPUs (Intel Xeon)."]}}